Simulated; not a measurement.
{"formula": "Hf2IrCu", "space_group": "P2_1/m", "property": "electric field gradients and quadrupole couplings", "method": {"name": "r²SCAN", "program": "dft", "known_error": "These runs use's own PAW data, which differ from the ground state's."}, "notes": ["The gradients are for atoms at rest. Vzz is the tensor's principal value of largest size. A coupling is the size of eQVzz/h, for the isotope's tabulated quadrupole moment Q (Stone, IAEA, INDC(NDS)-0833, 2021). A site's number counts its element's sites in the structure's order.", "Spin–orbit coupling is left out, which can move the gradients at and beside Hf and Ir. In our tests it moved some heavy elements' by next to nothing, and Bi's in Bi₂Se₃ by over half."], "caution": "Some of these results are doubtful; see the notes after them.", "structure": {"cell": {"a": 5.206, "b": 4.235, "c": 6.561, "beta": 104.66}, "sites": [["Hf", "2e", 0.212, 0.25, 0.4371], ["Hf", "2e", 0.2242, 0.25, 0.9452], ["Ir", "2e", 0.6766, 0.25, 0.7824], ["Cu", "2e", 0.6687, 0.25, 0.2932]], "relaxed_in": "r²SCAN", "starting_structure": "a guess, made by putting other elements into another crystal's structure, and relaxing or resizing it with learned potentials"}, "values": {"sites": {"Hf1": {"Vzz_1e21_V_per_m2": 7.75, "asymmetry": 0.49, "isotope": "177Hf", "quadrupole_coupling_size_MHz": 631, "highest_NQR_line_MHz": 132}, "Hf2": {"Vzz_1e21_V_per_m2": 7.4, "asymmetry": 0.96, "isotope": "177Hf", "quadrupole_coupling_size_MHz": 603, "highest_NQR_line_MHz": 116}, "Ir": {"Vzz_1e21_V_per_m2": 29.2, "asymmetry": 0.28, "Vzz_axis": "along c", "isotope": "191Ir", "quadrupole_coupling_size_MHz": 577, "highest_NQR_line_MHz": 292}, "Cu": {"Vzz_1e21_V_per_m2": 4.09, "asymmetry": 0.53, "isotope": "63Cu", "quadrupole_coupling_size_MHz": 21.8, "highest_NQR_line_MHz": 11.4}}}, "ground_state": {"method": "r²SCAN", "program": "dft", "energy_above_hull_meV_per_atom": 0, "magnetic_order": "none"}, "notes_on_the_results": {"notes": ["By Löwdin's projections in the DFT code, Ir's d orbitals hold 8.01 electrons, and dxy + dx²−y² − (dxz + dyz)/2 − dz² is −0.03, with z along the axis of Vzz. These counts move charge from anions to cations, so they compare only between sites with like neighbours, and to about 0.03 electron. A positive imbalance makes Vzz more positive, but uneven p orbitals, which aren't counted, often outweigh it.", "The gradient at Ir is less sure than the known error says.", "At Hf1, Hf2 and Cu, a coarser mesh of k-points may change the gradient by up to a quarter, or by 0.04 × 10²¹ V/m² where it is small.", "Where the asymmetry is near 1, Vzz's sign and axis say little.", "The remaining notes are on the crystal's structure and ground state.", "Learned potentials relaxed some other structures of this formula and put them higher, and DFT didn't calculate them, so one may still be lower."]}, "run_times": {"this_property": ["r²SCAN single point with electric field gradients (8 atoms, 2,704 k-points): 62 s on 16 vCPUs (Intel Xeon).", "r²SCAN single point with electric field gradients on a coarser k-mesh as a check (8 atoms, 1,260 k-points): 3.2 min on 4 vCPUs (Intel Xeon).", "r²SCAN single point (8 atoms, 640 k-points): 24 s on 16 vCPUs (AMD EPYC).", "Together these used 36 vCPU-minutes."]}}